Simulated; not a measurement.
{"series": "Ca on In's site in different crystals, at a charge of −1, as a scatterer of heat", "what_changes": "the host, in order of its own conductivity", "about": "These values are gathered from the members' own records, and the series may have further members that aren't given here. A pair of members is compared in the methods that have both. The methods disagree on it if two put it in opposite orders, each by more than any stated margin, and it's otherwise too close to tell if one is within that margin. Signs are counted likewise. A percentage is null where the mean size is within the margin. Agreement between methods doesn't show that they're right.", "quantities": [{"quantity": "the thermal resistivity that 1e20 defects per cm³ add at 300 K, in m K/kW", "methods_and_checks": ["Each value is from VASP's force constants in that method, our T-matrix for one defect, and phono3py's Boltzmann equation, with our own sum over the three lowest branches. HSE06 and PBEsol take part of their force constants from r²SCAN, so the three aren't independent. Scattering by free carriers is left out, and for dopants that give them the measured added resistivity is typically four times r²SCAN's. For other impurities r²SCAN's is typically off by a factor of 1.6, either way. Both missed our pass mark of 1.5. Defects nearly always lower the conductivity, so the tally of signs says little here."], "members": [{"member": "In2O3", "note": "It's at 24d (0.2838, 0, 0.25).", "r²SCAN": 3.51, "HSE06": 3.25, "PBEsol": 3.67}, {"member": "ordered InGaZnO4", "r²SCAN": 2.99, "HSE06": 2.82, "PBEsol": 3.15}, {"member": "InAs", "r²SCAN": 40.7, "HSE06": 36.2, "PBEsol": 50.0}, {"member": "InP", "r²SCAN": 28.9, "HSE06": 26.1, "PBEsol": 34.4}], "agreement": {"all methods": {"on_each_member's_sign": {"agree": 4, "disagree": 0}, "on_each_pair's_order": {"agree": 6, "disagree": 0}}, "HSE06 against r²SCAN": {"on_each_member's_sign": {"agree": 4, "disagree": 0}, "on_each_pair's_order": {"agree": 6, "disagree": 0}, "mean_difference": -1.93, "mean_absolute_difference_as_percent_of_the_mean_size": 10.2, "mean_absolute_difference_in_changes_between_members_as_percent_of_their_mean_size": 11.2}, "PBEsol against r²SCAN": {"on_each_member's_sign": {"agree": 4, "disagree": 0}, "on_each_pair's_order": {"agree": 6, "disagree": 0}, "mean_difference": 3.78, "mean_absolute_difference_as_percent_of_the_mean_size": 19.9, "mean_absolute_difference_in_changes_between_members_as_percent_of_their_mean_size": 23.7}}}, {"quantity": "the fall in the conductivity, as a mean over directions, at 300 K with 1e20 defects per cm³, in per cent", "methods_and_checks": ["Each value is from VASP's force constants in that method, our T-matrix for one defect, and phono3py's Boltzmann equation, with our own sum over the three lowest branches. HSE06 and PBEsol take part of their force constants from r²SCAN, so the three aren't independent. Scattering by free carriers is left out, and for dopants that give them the measured added resistivity is typically four times r²SCAN's. For other impurities r²SCAN's is typically off by a factor of 1.6, either way. Both missed our pass mark of 1.5. Defects nearly always lower the conductivity, so the tally of signs says little here."], "members": [{"member": "In2O3", "note": "It's at 24d (0.2838, 0, 0.25).", "r²SCAN": 4.3, "HSE06": 3.8, "PBEsol": 4.3}, {"member": "ordered InGaZnO4", "r²SCAN": 6.9, "HSE06": 6.7, "PBEsol": 6.9}, {"member": "InAs", "r²SCAN": 50.8, "HSE06": 50.7, "PBEsol": 51.9}, {"member": "InP", "r²SCAN": 64.7, "HSE06": 64.7, "PBEsol": 64.3}], "agreement": {"margin": 1.0, "all methods": {"on_each_member's_sign": {"agree": 4, "disagree": 0}, "on_each_pair's_order": {"agree": 6, "disagree": 0}}, "HSE06 against r²SCAN": {"on_each_member's_sign": {"agree": 4, "disagree": 0}, "on_each_pair's_order": {"agree": 6, "disagree": 0}, "mean_difference": -0.2, "mean_absolute_difference_as_percent_of_the_mean_size": 0.6, "mean_absolute_difference_in_changes_between_members_as_percent_of_their_mean_size": 0.7}, "PBEsol against r²SCAN": {"on_each_member's_sign": {"agree": 4, "disagree": 0}, "on_each_pair's_order": {"agree": 6, "disagree": 0}, "mean_difference": 0.175, "mean_absolute_difference_as_percent_of_the_mean_size": 1.2, "mean_absolute_difference_in_changes_between_members_as_percent_of_their_mean_size": 2.0}}}, {"quantity": "the guest's mean stiffness against being moved alone, as a change in per cent from that of the atom that it replaces", "methods_and_checks": ["Each value is from VASP's force constants in that method, our T-matrix for one defect, and phono3py's Boltzmann equation, with our own sum over the three lowest branches. HSE06 and PBEsol take part of their force constants from r²SCAN, so the three aren't independent. Scattering by free carriers is left out, and for dopants that give them the measured added resistivity is typically four times r²SCAN's. For other impurities r²SCAN's is typically off by a factor of 1.6, either way. Both missed our pass mark of 1.5."], "members": [{"member": "In2O3", "note": "It's at 24d (0.2838, 0, 0.25).", "r²SCAN": -28.0, "HSE06": -30.0, "PBEsol": -30.0}, {"member": "ordered InGaZnO4", "r²SCAN": -33.0, "HSE06": -35.0, "PBEsol": -36.0}, {"member": "InAs", "r²SCAN": -20.0, "HSE06": -22.0, "PBEsol": -21.0}, {"member": "InP", "r²SCAN": -22.0, "HSE06": -24.0, "PBEsol": -23.0}], "agreement": {"margin": 2.0, "all methods": {"on_each_member's_sign": {"agree": 4, "disagree": 0}, "on_each_pair's_order": {"agree": 5, "disagree": 0, "too_close_to_tell": 1}}, "HSE06 against r²SCAN": {"on_each_member's_sign": {"agree": 4, "disagree": 0}, "on_each_pair's_order": {"agree": 5, "disagree": 0, "too_close_to_tell": 1}, "mean_difference": -2.0, "mean_absolute_difference_as_percent_of_the_mean_size": 7.8, "mean_absolute_difference_in_changes_between_members_as_percent_of_their_mean_size": 0.0}, "PBEsol against r²SCAN": {"on_each_member's_sign": {"agree": 4, "disagree": 0}, "on_each_pair's_order": {"agree": 5, "disagree": 0, "too_close_to_tell": 1}, "mean_difference": -1.75, "mean_absolute_difference_as_percent_of_the_mean_size": 6.8, "mean_absolute_difference_in_changes_between_members_as_percent_of_their_mean_size": 15.6}}}]}